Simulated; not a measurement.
{"formula": "Y4RuGa12", "space_group": "Im-3m", "property": "electric field gradients and quadrupole couplings", "method": {"name": "r²SCAN", "program": "dft", "known_error": "In our tests on 74 crystals, 83 quadrupole couplings of various elements lay typically 10% from the measured ones, and within 25% four times in five, though small ones can be far off."}, "notes": ["The gradients are for atoms at rest. Vzz is the tensor's principal value of largest size. A coupling is the size of eQVzz/h, for the isotope's tabulated quadrupole moment Q (Stone, IAEA, INDC(NDS)-0833, 2021). A site's number counts its element's sites in the structure's order."], "caution": "Some of these results are doubtful; see the notes after them.", "structure": {"cell": {"a": 8.568}, "sites": [["Y", "8c", 0.25, 0.25, 0.25], ["Ru", "2a", 0, 0, 0], ["Ga", "12d", 0.25, 0, 0.5], ["Ga", "12e", 0.291, 0, 0]], "relaxed_in": "r²SCAN", "starting_structure": "a calculated one from the Alexandria database"}, "values": {"sites": {"Y": {"Vzz_1e21_V_per_m2": 2.98, "asymmetry": 0.0}, "Ru": {"Vzz_1e21_V_per_m2": 0.0}, "Ga1": {"Vzz_1e21_V_per_m2": 6.77, "asymmetry": 0.0, "Vzz_axis": "along ⟨100⟩", "isotope": "69Ga", "quadrupole_coupling_size_MHz": 28.0, "highest_NQR_line_MHz": 14.0}, "Ga2": {"Vzz_1e21_V_per_m2": -3.15, "asymmetry": 0.0, "Vzz_axis": "along ⟨100⟩ (towards a neighbouring Ru)", "isotope": "69Ga", "quadrupole_coupling_size_MHz": 13.0, "highest_NQR_line_MHz": 6.52}}}, "ground_state": {"method": "r²SCAN", "program": "dft", "energy_above_hull_meV_per_atom": 30, "magnetic_order": "none"}, "notes_on_the_results": {"notes": ["By Löwdin's projections, Ga1's p orbital along the axis of Vzz holds 0.58 electrons, and the two across it 0.75 each on average; Ga2's p orbital along the axis of Vzz holds 0.70 electrons, and the two across it 0.70 each on average. These counts move charge from anions to cations, so they compare only between sites with like neighbours, and to about 0.03 electron. In our tests an imbalance of under 0.2 electron followed the gradient poorly.", "At Y, a coarser mesh of k-points may change the gradient by up to a quarter, or by 0.04 × 10²¹ V/m² where it is small."]}, "run_times": {"this_property": ["r²SCAN single point with electric field gradients (17 atoms, 9×9×9 k-mesh): 9 s on 16 vCPUs (AMD EPYC).", "r²SCAN single point with electric field gradients (17 atoms, 7×7×7 k-mesh): 20 s on 4 vCPUs (AMD EPYC).", "r²SCAN single point (17 atoms, 7×7×7 k-mesh): 27 s on 4 vCPUs (AMD EPYC).", "Together these used 5.5 vCPU-minutes."]}}